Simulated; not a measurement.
{"formula": "Ba2ZnGe2O7", "space_group": "P-42_1m", "property": "band gap", "method": {"name": "HSE06, without phonons or spin–orbit coupling, but for the values that name the coupling", "program": "dft"}, "structure": {"cell": {"a": 8.364, "c": 5.575}, "sites": [["Ba", "4e", 0.1652, 0.6652, 0.4923], ["Zn", "2a", 0, 0, 0], ["Ge", "4e", 0.3587, 0.8587, 0.0387], ["O", "2c", 0, 0.5, 0.842], ["O", "4e", 0.3614, 0.8614, 0.7295], ["O", "8f", 0.0798, 0.183, 0.8134]], "relaxed_in": "r²SCAN", "starting_structure": "a calculated one from the Materials Project"}, "values": {"band_gap_eV": 5.04, "gap_type": "indirect", "valence_top_at": "Z", "conduction_bottom_at": "Γ", "least_direct_gap_eV": 5.17, "least_direct_gap_at": "Γ", "band_gap_with_spin_orbit_eV": 5.04}, "ground_state": {"method": "r²SCAN", "program": "dft", "energy_above_hull_meV_per_atom": 0, "band_gap_eV": 3.78, "magnetic_order": "none"}, "notes_on_the_results": {"notes": ["Spin–orbit coupling doesn't change the gap in r²SCAN on this structure, and so is taken not to change HSE06's."], "on_the_method": {"known_error": "In our tests on crystals other than halides to which it gave 4 to 6 eV, HSE06 missed 14 measured band gaps by 0.4 eV on average, nearly always too narrow, and 28 edges of absorption by as much, either way."}}, "run_times": {"this_property": ["HSE06 single point (24 atoms, 16 k-points): 66 s on 16 vCPUs (Intel Xeon).", "r²SCAN+SOC single point with band energies (24 atoms, 24 k-points, with a search for the band edges): 11 min on 16 vCPUs (Intel Xeon).", "Together these used 3.3 vCPU-hours.", "Of these, the runs added for a study of the band edges with spin–orbit coupling used 3.0 vCPU-hours."]}}